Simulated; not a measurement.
{"material": "amorphous TaYO₄ on SiGe₃", "family": "amorphous insulators on silicon, germanium and other cubic channels", "design": {"channel": "SiGe3", "host": "Ta", "guest": "Y", "share": 0.5, "nitrogen": 0}, "what": "one periodic stack of amorphous TaYO₄ and SiGe₃(001), with two interfaces", "formula": "Ta19Y19Ge64O92Si24", "method": "A stack is periodic, with two abrupt interfaces on SiGe₃(001), and has no native oxide, interlayer, hydrogen or fixed charge. The insulator has just enough extra anions to take the electrons of the faces' cut bonds. The channel is an unstrained, ordered cell of eight atoms, and not a random alloy. The insulator was melted and quenched between the faces by the learned potential PET-MAD, with every mass set to 25 u, under restraints that keep the channel whole, its back bonds free of anions, the anions apart and the film unpolarised. Then r²SCAN relaxed it for up to about eight steps at one k-point, with the channel's inner planes held, and lined up the two sides by the potentials at their atoms. The insulator's edges are medians over 6 cells of the glass alone, which PET-MAD quenched and r²SCAN relaxed. They are from PBE0 with 1/ε∞ of exact exchange, in one snapshot of PET-MAD's zero-point and 300 K vibrations. The channel's edges are HSE06's at r²SCAN's lattice, with the valence edge raised as spin–orbit coupling raises r²SCAN's. The code is our DFT code, but for the channel's lattice and spin–orbit shift and the glass's ε∞, which are VASP's.", "check_against_measurements": {"summary": "This method failed its check, against internal photoemission from one group on 12 channels and photoemission from seven groups on silicon. Between channels, a change in the insulator's conduction edge over the channel's valence edge was 0.68 eV off (root mean square), where 0.5 was allowed and predicting no change gives 0.70. A change of insulator was 0.69 eV off for electrons, against 0.64, and 0.87 for holes, against 0.92. Without silica, both were about twice as far off as predicting no change. Against internal photoemission, the conduction edges of insulators other than silica lay 0.5 eV too low on silicon, on average, and 0.5 eV too high on germanium. Barriers for holes were 0.7 eV too high on average, and Al₂O₃'s and HfO₂'s on silicon 0.9 to 2.3 eV too high. Nine of the alloy channels weren't compared, SiGe among them. The channel's gap, which the barrier for electrons subtracts, is unchecked, as are the density, the permittivity and the bonds.", "properties": {}}, "caveats": ["The potential feels no long-range field, and it sets where the ions near the interface end up, and so the interface's dipole. Melting eight pairs again in r²SCAN moved their mean barriers by up to 0.7 eV, and the standard errors leave that out.", "A stack has a gap if r²SCAN gives it over 0.3 eV at its one k-point. The others are averaged in, and the mean is unsound if they are the majority.", "By our own rule, a cell is partly crystallised if its cations' strongest Bragg peak is over half a perfect crystal's. Glassy ones have 0.15 to 0.4 of it, and some lie between.", "The hybrid's gaps of these glasses can miss those of real films by about 2 eV either way. Silica's is 9.9 eV against a measured 8.9 (Afanas'ev and Stesmans, 2000)."], "this_stack": {"electron_barrier_ev": 1.822, "hole_barrier_ev": 3.294, "r2scan_gap_at_one_k_point_ev": 0.654}, "mean_of_all_stacks": {"electron_barrier_ev": 1.85, "hole_barrier_ev": 3.262, "percent_with_a_gap": 100.0}, "partly_crystallised": false, "strongest_bragg_peak_of_the_cations": 0.29, "mean_atom_of_the_channel_faces": {"bonds_to_insulator_anions": 2.0, "bonds_to_insulator_cations": 0.062, "bonds_along_the_face": 0.0, "share_with_under_four_bonds": 0.062}, "largest_force_left_ev_angstrom": 0.197, "quench_ps": 13.8, "structure_from_learned_potential": {"lattice_angstrom": [[11.229, 0.0, 0.0], [0.0, 11.229, 0.0], [0.0, 0.0, 33.211]], "sites_fractional": [["Ge", 0.0171, 0.0212, 0.4202], ["Ge", 0.2236, 0.2441, 0.4246], ["Ge", 0.0337, 0.5194, 0.4262], ["Ge", 0.2454, 0.747, 0.4234], ["Ge", 0.5263, 0.0174, 0.4152], ["Ge", 0.7357, 0.2308, 0.4173], ["Ge", 0.5272, 0.5121, 0.4199], ["Ge", 0.7293, 0.742, 0.4289], ["Ge", 0.3671, 0.1287, 0.382], ["Ge", 0.3742, 0.6209, 0.381], ["Ge", 0.8752, 0.1204, 0.3757], ["Ge", 0.875, 0.625, 0.3868], ["Si", 0.1275, 0.3813, 0.3785], ["Si", 0.1299, 0.8798, 0.3798], ["Si", 0.6322, 0.376, 0.3772], ["Si", 0.6363, 0.8732, 0.3777], ["Si", 0.2507, 0.0011, 0.3387], ["Si", 0.2512, 0.4992, 0.3379], ["Si", 0.7514, 0.9971, 0.3362], ["Si", 0.7559, 0.5034, 0.3396], ["Ge", 0.0015, 0.255, 0.338], ["Ge", 0.9985, 0.7507, 0.3411], ["Ge", 0.4983, 0.2521, 0.3391], ["Ge", 0.5012, 0.7505, 0.3393], ["Ge", 0.1264, 0.1236, 0.2959], ["Ge", 0.3736, 0.3764, 0.2959], ["Ge", 0.1264, 0.6236, 0.2959], ["Ge", 0.3736, 0.8764, 0.2959], ["Ge", 0.6264, 0.1236, 0.2959], ["Ge", 0.8736, 0.3764, 0.2959], ["Ge", 0.6264, 0.6236, 0.2959], ["Ge", 0.8736, 0.8764, 0.2959], ["Ge", 0.0014, 0.9986, 0.2526], ["Ge", 0.2486, 0.2514, 0.2526], ["Ge", 0.0014, 0.4986, 0.2526], ["Ge", 0.2486, 0.7514, 0.2526], ["Ge", 0.5014, 0.9986, 0.2526], ["Ge", 0.7486, 0.2514, 0.2526], ["Ge", 0.5014, 0.4986, 0.2526], ["Ge", 0.7486, 0.7514, 0.2526], ["Ge", 0.3736, 0.1236, 0.2104], ["Ge", 0.3736, 0.6236, 0.2104], ["Ge", 0.8736, 0.1236, 0.2104], ["Ge", 0.8736, 0.6236, 0.2104], ["Si", 0.1264, 0.3764, 0.2104], ["Si", 0.1264, 0.8764, 0.2104], ["Si", 0.6264, 0.3764, 0.2104], ["Si", 0.6264, 0.8764, 0.2104], ["Si", 0.2486, 0.9986, 0.1691], ["Si", 0.2486, 0.4986, 0.1691], ["Si", 0.7486, 0.9986, 0.1691], ["Si", 0.7486, 0.4986, 0.1691], ["Ge", 0.0014, 0.2514, 0.1691], ["Ge", 0.0014, 0.7514, 0.1691], ["Ge", 0.5014, 0.2514, 0.1691], ["Ge", 0.5014, 0.7514, 0.1691], ["Ge", 0.1264, 0.1236, 0.1268], ["Ge", 0.3736, 0.3764, 0.1268], ["Ge", 0.1264, 0.6236, 0.1268], ["Ge", 0.3736, 0.8764, 0.1268], ["Ge", 0.6264, 0.1236, 0.1268], ["Ge", 0.8736, 0.3764, 0.1268], ["Ge", 0.6264, 0.6236, 0.1268], ["Ge", 0.8736, 0.8764, 0.1268], ["Ge", 0.0022, 0.9981, 0.0797], ["Ge", 0.2508, 0.2505, 0.0816], ["Ge", 0.005, 0.4973, 0.0833], ["Ge", 0.2512, 0.7523, 0.0842], ["Ge", 0.5048, 0.9976, 0.0839], ["Ge", 0.7485, 0.2513, 0.0823], ["Ge", 0.5008, 0.4994, 0.0818], ["Ge", 0.7506, 0.7539, 0.0817], ["Ge", 0.3818, 0.1234, 0.0411], ["Ge", 0.3588, 0.6122, 0.0405], ["Ge", 0.8646, 0.1196, 0.0379], ["Ge", 0.8787, 0.6223, 0.0414], ["Si", 0.1302, 0.378, 0.0391], ["Si", 0.1391, 0.8759, 0.0385], ["Si", 0.6272, 0.3772, 0.0389], ["Si", 0.6324, 0.8856, 0.0394], ["Si", 0.2896, 0.9787, 0.9994], ["Si", 0.2154, 0.4862, 0.9848], ["Si", 0.7228, 0.0261, 0.9925], ["Si", 0.7743, 0.4812, 0.0012], ["Ge", 0.9792, 0.2694, 0.9991], ["Ge", 0.0313, 0.7232, 0.9996], ["Ge", 0.5135, 0.2372, 0.9954], ["Ge", 0.4889, 0.7593, 0.0052], ["O", 0.9318, 0.6362, 0.7879], ["O", 0.5721, 0.3869, 0.8105], ["O", 0.2604, 0.3088, 0.4697], ["O", 0.1398, 0.6105, 0.9765], ["Ta", 0.1334, 0.0633, 0.8764], ["O", 0.4975, 0.4431, 0.4665], ["O", 0.8389, 0.5564, 0.6385], ["O", 0.625, 0.3734, 0.7274], ["O", 0.4672, 0.0444, 0.6155], ["O", 0.9687, 0.0764, 0.8803], ["O", 0.6857, 0.1684, 0.7904], ["O", 0.217, 0.1751, 0.681], ["Y", 0.875, 0.6074, 0.8547], ["O", 0.593, 0.6614, 0.6977], ["Ta", 0.0732, 0.2636, 0.5916], ["O", 0.569, 0.8754, 0.5452], ["Ta", 0.4743, 0.4911, 0.5212], ["Y", 0.0843, 0.3133, 0.7041], ["O", 0.6642, 0.8448, 0.7489], ["Ta", 0.3617, 0.4202, 0.921], ["O", 0.4625, 0.1127, 0.5299], ["Ta", 0.5888, 0.3842, 0.8666], ["O", 0.9176, 0.8835, 0.7735], ["O", 0.5741, 0.6141, 0.5339], ["Ta", 0.3724, 0.9293, 0.9173], ["O", 0.2935, 0.5513, 0.8925], ["O", 0.9758, 0.2265, 0.5488], ["O", 0.028, 0.4563, 0.4733], ["O", 0.3624, 0.712, 0.6976], ["O", 0.9309, 0.1276, 0.7944], ["O", 0.7177, 0.0656, 0.5179], ["O", 0.4691, 0.6941, 0.6165], ["O", 0.1119, 0.1383, 0.4385], ["O", 0.526, 0.8899, 0.6786], ["O", 0.1607, 0.2493, 0.8729], ["O", 0.079, 0.0976, 0.6117], ["O", 0.7315, 0.5441, 0.96], ["Ta", 0.64, 0.6257, 0.92], ["Y", 0.411, 0.0614, 0.6779], ["O", 0.8743, 0.3856, 0.9884], ["O", 0.0167, 0.9058, 0.6719], ["Y", 0.3824, 0.6654, 0.8393], ["O", 0.4519, 0.6946, 0.771], ["O", 0.2705, 0.8094, 0.8231], ["Ta", 0.9371, 0.5537, 0.5916], ["O", 0.3906, 0.8771, 0.9818], ["O", 0.1466, 0.9428, 0.7504], ["O", 0.2277, 0.2753, 0.5705], ["O", 0.1321, 0.6431, 0.4358], ["Y", 0.907, 0.8957, 0.9093], ["Y", 0.8817, 0.1403, 0.4992], ["O", 0.3036, 0.5109, 0.8095], ["O", 0.3158, 0.5333, 0.5235], ["O", 0.0046, 0.7494, 0.8629], ["O", 0.8326, 0.6789, 0.7197], ["O", 0.5511, 0.6952, 0.8732], ["Y", 0.8885, 0.7655, 0.6502], ["Y", 0.3151, 0.5596, 0.7471], ["Ta", 0.5048, 0.8076, 0.73], ["Ta", 0.0615, 0.0891, 0.7657], ["Ta", 0.5607, 0.2504, 0.7714], ["Y", 0.1697, 0.4135, 0.5142], ["O", 0.5273, 0.8979, 0.823], ["O", 0.0079, 0.2491, 0.9462], ["O", 0.0255, 0.5136, 0.8928], ["Ta", 0.0386, 0.3442, 0.8999], ["O", 0.4054, 0.937, 0.7428], ["O", 0.6626, 0.2475, 0.8775], ["O", 0.3212, 0.0298, 0.8745], ["Ta", 0.1104, 0.0502, 0.6643], ["O", 0.0108, 0.1233, 0.7109], ["O", 0.1375, 0.4705, 0.7373], ["O", 0.745, 0.8084, 0.607], ["O", 0.1205, 0.9224, 0.904], ["O", 0.4961, 0.3675, 0.5565], ["Ta", 0.567, 0.005, 0.5106], ["Y", 0.7393, 0.5086, 0.6945], ["Y", 0.809, 0.149, 0.8444], ["O", 0.7397, 0.7416, 0.8214], ["O", 0.3186, 0.7825, 0.9043], ["Y", 0.1765, 0.8045, 0.7015], ["O", 0.6198, 0.6292, 0.436], ["O", 0.6248, 0.1275, 0.436], ["O", 0.9433, 0.9907, 0.4644], ["O", 0.711, 0.5068, 0.8743], ["O", 0.4384, 0.2855, 0.9517], ["O", 0.2727, 0.0336, 0.9541], ["Y", 0.1379, 0.6854, 0.9091], ["O", 0.3603, 0.485, 0.6823], ["O", 0.5113, 0.1853, 0.7191], ["O", 0.5261, 0.4871, 0.9146], ["O", 0.8155, 0.2717, 0.4593], ["O", 0.0018, 0.6991, 0.601], ["O", 0.1937, 0.3988, 0.9435], ["O", 0.9141, 0.3143, 0.8668], ["O", 0.0536, 0.4406, 0.5729], ["Y", 0.2988, 0.3217, 0.8103], ["O", 0.4957, 0.9466, 0.4615], ["Y", 0.415, 0.2115, 0.584], ["O", 0.3941, 0.3672, 0.7475], ["Ta", 0.476, 0.3512, 0.6939], ["O", 0.9939, 0.7638, 0.9502], ["O", 0.7985, 0.9675, 0.9574], ["Y", 0.0893, 0.8088, 0.8039], ["O", 0.2461, 0.9509, 0.6637], ["O", 0.4313, 0.2582, 0.6504], ["O", 0.1482, 0.6893, 0.7558], ["O", 0.5693, 0.465, 0.6578], ["O", 0.4128, 0.343, 0.8703], ["Ta", 0.0089, 0.5828, 0.7351], ["Ta", 0.6336, 0.8498, 0.8607], ["O", 0.752, 0.7901, 0.4775], ["Y", 0.3551, 0.9798, 0.8052], ["O", 0.4288, 0.1744, 0.7988], ["Ta", 0.4699, 0.6105, 0.663], ["O", 0.1405, 0.022, 0.8217], ["O", 0.3576, 0.5045, 0.975], ["O", 0.7598, 0.9601, 0.8639], ["O", 0.1583, 0.2234, 0.7697], ["O", 0.8398, 0.5823, 0.5495], ["O", 0.535, 0.9211, 0.9053], ["O", 0.9176, 0.4474, 0.7183], ["O", 0.5531, 0.7098, 0.9586], ["O", 0.0431, 0.662, 0.6867], ["Ta", 0.803, 0.7716, 0.7689], ["O", 0.6213, 0.1233, 0.9796], ["Y", 0.72, 0.7343, 0.5395], ["Y", 0.5592, 0.8729, 0.6133], ["O", 0.0257, 0.323, 0.6422], ["O", 0.7623, 0.7349, 0.901]]}, "structure_after_r2scan": {"lattice_angstrom": [[11.229, 0.0, 0.0], [0.0, 11.229, 0.0], [0.0, 0.0, 33.211]], "sites_fractional": [["Ge", 0.0064, 0.0269, 0.4221], ["Ge", 0.2233, 0.238, 0.4256], ["Ge", 0.0278, 0.5116, 0.4264], ["Ge", 0.2204, 0.7264, 0.4075], ["Ge", 0.525, 0.0151, 0.4152], ["Ge", 0.7311, 0.2308, 0.4184], ["Ge", 0.5254, 0.5074, 0.4206], ["Ge", 0.7213, 0.7367, 0.4313], ["Ge", 0.3676, 0.1274, 0.383], ["Ge", 0.3791, 0.6126, 0.3784], ["Ge", 0.8708, 0.1242, 0.3761], ["Ge", 0.8695, 0.6222, 0.389], ["Si", 0.1278, 0.3773, 0.3801], ["Si", 0.1189, 0.8898, 0.3796], ["Si", 0.6312, 0.3756, 0.3779], ["Si", 0.6359, 0.8716, 0.3793], ["Si", 0.2511, 0.0021, 0.3385], ["Si", 0.2469, 0.4948, 0.3372], ["Si", 0.7506, 0.9957, 0.3368], ["Si", 0.7546, 0.5023, 0.3394], ["Ge", 0.0013, 0.2544, 0.3378], ["Ge", 0.9945, 0.7467, 0.3413], ["Ge", 0.4977, 0.251, 0.3391], ["Ge", 0.5029, 0.7518, 0.3387], ["Ge", 0.1264, 0.1236, 0.2959], ["Ge", 0.3736, 0.3764, 0.2959], ["Ge", 0.1264, 0.6236, 0.2959], ["Ge", 0.3736, 0.8764, 0.2959], ["Ge", 0.6264, 0.1236, 0.2959], ["Ge", 0.8736, 0.3764, 0.2959], ["Ge", 0.6264, 0.6236, 0.2959], ["Ge", 0.8736, 0.8764, 0.2959], ["Ge", 0.0014, 0.9986, 0.2526], ["Ge", 0.2486, 0.2514, 0.2526], ["Ge", 0.0014, 0.4986, 0.2526], ["Ge", 0.2486, 0.7514, 0.2526], ["Ge", 0.5014, 0.9986, 0.2526], ["Ge", 0.7486, 0.2514, 0.2526], ["Ge", 0.5014, 0.4986, 0.2526], ["Ge", 0.7486, 0.7514, 0.2526], ["Ge", 0.3736, 0.1236, 0.2104], ["Ge", 0.3736, 0.6236, 0.2104], ["Ge", 0.8736, 0.1236, 0.2104], ["Ge", 0.8736, 0.6236, 0.2104], ["Si", 0.1264, 0.3764, 0.2104], ["Si", 0.1264, 0.8764, 0.2104], ["Si", 0.6264, 0.3764, 0.2104], ["Si", 0.6264, 0.8764, 0.2104], ["Si", 0.2486, 0.9986, 0.1691], ["Si", 0.2486, 0.4986, 0.1691], ["Si", 0.7486, 0.9986, 0.1691], ["Si", 0.7486, 0.4986, 0.1691], ["Ge", 0.0014, 0.2514, 0.1691], ["Ge", 0.0014, 0.7514, 0.1691], ["Ge", 0.5014, 0.2514, 0.1691], ["Ge", 0.5014, 0.7514, 0.1691], ["Ge", 0.1264, 0.1236, 0.1268], ["Ge", 0.3736, 0.3764, 0.1268], ["Ge", 0.1264, 0.6236, 0.1268], ["Ge", 0.3736, 0.8764, 0.1268], ["Ge", 0.6264, 0.1236, 0.1268], ["Ge", 0.8736, 0.3764, 0.1268], ["Ge", 0.6264, 0.6236, 0.1268], ["Ge", 0.8736, 0.8764, 0.1268], ["Ge", 0.9987, 0.9988, 0.0808], ["Ge", 0.2486, 0.2502, 0.0828], ["Ge", 0.0024, 0.497, 0.0839], ["Ge", 0.2494, 0.7529, 0.0849], ["Ge", 0.5021, 0.9974, 0.0842], ["Ge", 0.7462, 0.2512, 0.0828], ["Ge", 0.4973, 0.5016, 0.0824], ["Ge", 0.7483, 0.7544, 0.0827], ["Ge", 0.3733, 0.1194, 0.0416], ["Ge", 0.3475, 0.6083, 0.0421], ["Ge", 0.8579, 0.1151, 0.0386], ["Ge", 0.8701, 0.6184, 0.0423], ["Si", 0.124, 0.3729, 0.0403], ["Si", 0.1295, 0.8714, 0.0393], ["Si", 0.619, 0.3733, 0.0397], ["Si", 0.6244, 0.879, 0.0399], ["Si", 0.2772, 0.9745, 0.0007], ["Si", 0.2132, 0.4869, 0.9894], ["Si", 0.7145, 0.0193, 0.9947], ["Si", 0.767, 0.4747, 0.0026], ["Ge", 0.9716, 0.2656, 0.002], ["Ge", 0.0223, 0.7161, 0.001], ["Ge", 0.5062, 0.2299, 0.9968], ["Ge", 0.4774, 0.7525, 0.0076], ["O", 0.9057, 0.6132, 0.7898], ["O", 0.552, 0.3648, 0.812], ["O", 0.258, 0.299, 0.4718], ["O", 0.133, 0.6074, 0.9783], ["Ta", 0.1152, 0.0442, 0.8795], ["O", 0.4864, 0.4318, 0.4652], ["O", 0.8148, 0.5297, 0.6413], ["O", 0.6016, 0.3438, 0.7289], ["O", 0.4465, 0.0169, 0.6181], ["O", 0.9506, 0.0608, 0.8837], ["O", 0.6609, 0.1442, 0.7938], ["O", 0.1899, 0.1509, 0.6838], ["Y", 0.854, 0.5879, 0.8576], ["O", 0.5657, 0.633, 0.7004], ["Ta", 0.0458, 0.2394, 0.5929], ["O", 0.5432, 0.8395, 0.5462], ["Ta", 0.4597, 0.4583, 0.5212], ["Y", 0.056, 0.2906, 0.7055], ["O", 0.6383, 0.8179, 0.7505], ["Ta", 0.3395, 0.4043, 0.9233], ["O", 0.4192, 0.0682, 0.5331], ["Ta", 0.5692, 0.3659, 0.8685], ["O", 0.8928, 0.8604, 0.7749], ["O", 0.5586, 0.5774, 0.5374], ["Ta", 0.3595, 0.9156, 0.92], ["O", 0.2747, 0.5361, 0.8931], ["O", 0.9407, 0.2001, 0.5528], ["O", 0.0251, 0.453, 0.4742], ["O", 0.3359, 0.6849, 0.6999], ["O", 0.909, 0.1053, 0.7977], ["O", 0.6778, 0.0478, 0.523], ["O", 0.4424, 0.6651, 0.6184], ["O", 0.1104, 0.1345, 0.4396], ["O", 0.4988, 0.8598, 0.6802], ["O", 0.1434, 0.2346, 0.8754], ["O", 0.0496, 0.0751, 0.6154], ["O", 0.7179, 0.5321, 0.9611], ["Ta", 0.618, 0.6082, 0.9222], ["Y", 0.3868, 0.0338, 0.6799], ["O", 0.8714, 0.3844, 0.9894], ["O", 0.991, 0.8797, 0.6745], ["Y", 0.3621, 0.6425, 0.8406], ["O", 0.4265, 0.6684, 0.7731], ["O", 0.2454, 0.7858, 0.8267], ["Ta", 0.9144, 0.5228, 0.5945], ["O", 0.3814, 0.8749, 0.984], ["O", 0.1225, 0.9207, 0.7533], ["O", 0.2014, 0.2446, 0.5722], ["O", 0.1221, 0.6435, 0.4361], ["Y", 0.8864, 0.8774, 0.911], ["Y", 0.842, 0.1233, 0.5023], ["O", 0.2777, 0.4874, 0.8115], ["O", 0.3041, 0.506, 0.5272], ["O", 0.9817, 0.732, 0.8647], ["O", 0.8085, 0.6526, 0.7213], ["O", 0.5291, 0.6786, 0.8752], ["Y", 0.8642, 0.7389, 0.6515], ["Y", 0.2878, 0.5333, 0.7491], ["Ta", 0.4795, 0.7811, 0.732], ["Ta", 0.0384, 0.0679, 0.7683], ["Ta", 0.5369, 0.226, 0.7741], ["Y", 0.1553, 0.3921, 0.5158], ["O", 0.505, 0.8775, 0.8246], ["O", 0.9958, 0.2361, 0.949], ["O", 0.0081, 0.4986, 0.8952], ["Ta", 0.0215, 0.3299, 0.9025], ["O", 0.3806, 0.9102, 0.7453], ["O", 0.6448, 0.2312, 0.8807], ["O", 0.3018, 0.0108, 0.8764], ["Ta", 0.0841, 0.0259, 0.6672], ["O", 0.9844, 0.1002, 0.7135], ["O", 0.1106, 0.4459, 0.7393], ["O", 0.7194, 0.7797, 0.6085], ["O", 0.1004, 0.901, 0.9052], ["O", 0.4789, 0.3267, 0.5539], ["Ta", 0.5352, 0.9739, 0.5134], ["Y", 0.7134, 0.4823, 0.6965], ["Y", 0.7888, 0.131, 0.848], ["O", 0.7164, 0.7207, 0.823], ["O", 0.3036, 0.7696, 0.9088], ["Y", 0.1507, 0.7804, 0.7038], ["O", 0.6043, 0.6307, 0.439], ["O", 0.6238, 0.1228, 0.4364], ["O", 0.9287, 0.994, 0.4656], ["O", 0.6903, 0.4898, 0.8756], ["O", 0.4251, 0.2722, 0.9533], ["O", 0.2537, 0.0235, 0.9549], ["Y", 0.1212, 0.6736, 0.9103], ["O", 0.3335, 0.457, 0.6845], ["O", 0.4837, 0.1584, 0.7221], ["O", 0.5075, 0.4707, 0.9156], ["O", 0.803, 0.2653, 0.4629], ["O", 0.978, 0.6689, 0.6035], ["O", 0.1793, 0.392, 0.9482], ["O", 0.8967, 0.2981, 0.8698], ["O", 0.0333, 0.4146, 0.5733], ["Y", 0.2741, 0.2989, 0.8142], ["O", 0.4856, 0.9363, 0.46], ["Y", 0.3903, 0.1816, 0.5851], ["O", 0.3714, 0.3433, 0.7499], ["Ta", 0.4506, 0.3231, 0.6962], ["O", 0.9767, 0.7488, 0.9518], ["O", 0.7866, 0.9594, 0.9589], ["Y", 0.0652, 0.7882, 0.8062], ["O", 0.2204, 0.9268, 0.6664], ["O", 0.407, 0.2297, 0.6525], ["O", 0.1214, 0.6657, 0.7581], ["O", 0.5434, 0.4377, 0.6605], ["O", 0.3944, 0.3267, 0.8723], ["Ta", 0.9824, 0.559, 0.7371], ["Ta", 0.6144, 0.8302, 0.8618], ["O", 0.7408, 0.7783, 0.4813], ["Y", 0.3322, 0.9575, 0.8079], ["O", 0.4042, 0.1522, 0.802], ["Ta", 0.4426, 0.5829, 0.6651], ["O", 0.119, 0.0033, 0.8245], ["O", 0.3522, 0.4962, 0.9736], ["O", 0.7414, 0.9411, 0.8648], ["O", 0.1334, 0.2029, 0.7719], ["O", 0.8164, 0.5519, 0.553], ["O", 0.5212, 0.9059, 0.9065], ["O", 0.8912, 0.4218, 0.7213], ["O", 0.5368, 0.6977, 0.9606], ["O", 0.019, 0.6368, 0.6888], ["Ta", 0.7794, 0.7477, 0.7705], ["O", 0.6147, 0.1178, 0.9812], ["Y", 0.699, 0.7055, 0.5408], ["Y", 0.533, 0.8431, 0.6144], ["O", 0.999, 0.3051, 0.6432], ["O", 0.7402, 0.719, 0.9023]]}, "definitions": "The barrier for holes is the channel's valence edge less the insulator's, and that for electrons is the insulator's conduction edge less the channel's. By our own rule, the glass's valence edge passes over one filled level for every 20 anions, which in oxides usually puts it 0.2 to 0.7 eV under the highest, and with nitrogen can put it further. Its conduction edge passes over up to as many empty levels that are spread over fewer than ten atoms.", "run_times": ["r²SCAN and HSE06 on the channel's crystal in our DFT code (8 atoms): 227 s on 16 vCPUs (AMD EPYC).", "melt, quench and vibrations of the glass with PET-MAD, 6 runs (96 atoms): 1,339 to 1,531 s each on 4 vCPUs (AMD EPYC).", "r²SCAN relaxation of the glass in our DFT code, 6 runs (96 atoms): 94 to 526 s each on 16 vCPUs (AMD EPYC, Intel Xeon).", "levels of the glass in our DFT code, once with HSE06 and twice with dielectric-dependent PBE0, 6 runs (96 atoms): 187 to 313 s each on 16 vCPUs (AMD EPYC, Intel Xeon).", "melt and quench of the insulator on the channel with PET-MAD, 10 runs (218 atoms): 567 to 1,190 s each on 16 vCPUs (AMD EPYC, Intel Xeon).", "r²SCAN relaxation of the stack in our DFT code, 10 runs (218 atoms): 176 to 530 s each on 16 vCPUs (AMD EPYC, Intel Xeon)."]}